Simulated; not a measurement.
{"series": "Ge on Ti in cubic SrTiO₃", "what_changes": "the dopant's concentration, and with it the shape of its ordered array", "about": "These values are gathered from the members' own records, and the series may have further members that aren't given here. A pair of members is compared in the methods that have both. The methods disagree on it if two put it in opposite orders, each by more than any stated margin, and it's otherwise too close to tell if one is within that margin. Signs are counted likewise. A percentage is null where the mean size is within the margin. Agreement between methods doesn't show that they're right.", "quantities": [{"quantity": "free electrons for each dopant, with holes negative", "methods_and_checks": ["Plane-wave PAW calculations in VASP 6.6.1 (our patched build) of ordered supercells with the undoped lattice, on r²SCAN's structures (with rVV10 in a layered host), with no spin–orbit coupling. Our own script unfolds their bands onto the host's."], "members": [{"member": "3.7% of the Ti sites (6.2×10²⁰ cm⁻³)", "r²SCAN": 0.0, "TASK": 0.0, "LAK": 0.0}, {"member": "6.25% of the Ti sites (1.0×10²¹ cm⁻³)", "HSE06": 0.0, "r²SCAN": 0.0, "TASK": 0.0, "LAK": 0.0}, {"member": "12.5% of the Ti sites (2.1×10²¹ cm⁻³)", "HSE06": 0.0, "r²SCAN": 0.0, "TASK": 0.0, "LAK": 0.0}], "agreement": {"margin": 0.15, "all methods": {"on_each_member's_sign": {"agree": 0, "disagree": 0, "too_close_to_tell": 3}, "on_each_pair's_order": {"agree": 0, "disagree": 0, "too_close_to_tell": 3}}, "TASK against r²SCAN": {"on_each_member's_sign": {"agree": 0, "disagree": 0, "too_close_to_tell": 3}, "on_each_pair's_order": {"agree": 0, "disagree": 0, "too_close_to_tell": 3}, "mean_difference": 0.0, "mean_absolute_difference_as_percent_of_the_mean_size": null, "mean_absolute_difference_in_changes_between_members_as_percent_of_their_mean_size": null}, "LAK against r²SCAN": {"on_each_member's_sign": {"agree": 0, "disagree": 0, "too_close_to_tell": 3}, "on_each_pair's_order": {"agree": 0, "disagree": 0, "too_close_to_tell": 3}, "mean_difference": 0.0, "mean_absolute_difference_as_percent_of_the_mean_size": null, "mean_absolute_difference_in_changes_between_members_as_percent_of_their_mean_size": null}, "HSE06 against r²SCAN": {"on_each_member's_sign": {"agree": 0, "disagree": 0, "too_close_to_tell": 2}, "on_each_pair's_order": {"agree": 0, "disagree": 0, "too_close_to_tell": 1}, "mean_difference": 0.0, "mean_absolute_difference_as_percent_of_the_mean_size": null, "mean_absolute_difference_in_changes_between_members_as_percent_of_their_mean_size": null}}}, {"quantity": "the gap between the cell's own filled and empty bands, at the undoped lattice, in eV", "methods_and_checks": ["Plane-wave PAW calculations in VASP 6.6.1 (our patched build) of ordered supercells with the undoped lattice, on r²SCAN's structures (with rVV10 in a layered host), with no spin–orbit coupling. Our own script unfolds their bands onto the host's. It's over the k-points that were run, and counts the dopant's own bands. It's negative where they overlap, and isn't given where the carriers are clearly free or a band is partly filled."], "members": [{"member": "3.7% of the Ti sites (6.2×10²⁰ cm⁻³)", "r²SCAN": 2.294, "TASK": 2.711, "LAK": 2.501}, {"member": "6.25% of the Ti sites (1.0×10²¹ cm⁻³)", "HSE06": 3.345, "r²SCAN": 2.309, "TASK": 2.725, "LAK": 2.52}, {"member": "12.5% of the Ti sites (2.1×10²¹ cm⁻³)", "HSE06": 3.352, "r²SCAN": 2.311, "TASK": 2.715, "LAK": 2.517}], "agreement": {"margin": 0.01, "all methods": {"on_each_member's_sign": {"agree": 3, "disagree": 0}, "on_each_pair's_order": {"agree": 1, "disagree": 0, "too_close_to_tell": 2}}, "TASK against r²SCAN": {"on_each_member's_sign": {"agree": 3, "disagree": 0}, "on_each_pair's_order": {"agree": 1, "disagree": 0, "too_close_to_tell": 2}, "mean_difference": 0.412, "mean_absolute_difference_as_percent_of_the_mean_size": 17.9, "mean_absolute_difference_in_changes_between_members_as_percent_of_their_mean_size": 76.5}, "LAK against r²SCAN": {"on_each_member's_sign": {"agree": 3, "disagree": 0}, "on_each_pair's_order": {"agree": 2, "disagree": 0, "too_close_to_tell": 1}, "mean_difference": 0.208, "mean_absolute_difference_as_percent_of_the_mean_size": 9.0, "mean_absolute_difference_in_changes_between_members_as_percent_of_their_mean_size": 29.4}, "HSE06 against r²SCAN": {"on_each_member's_sign": {"agree": 2, "disagree": 0}, "on_each_pair's_order": {"agree": 0, "disagree": 0, "too_close_to_tell": 1}, "mean_difference": 1.04, "mean_absolute_difference_as_percent_of_the_mean_size": 45.0, "mean_absolute_difference_in_changes_between_members_as_percent_of_their_mean_size": null}}}, {"quantity": "the change in the gap between the host's band edges, at the undoped lattice, in eV", "methods_and_checks": ["Plane-wave PAW calculations in VASP 6.6.1 (our patched build) of ordered supercells with the undoped lattice, on r²SCAN's structures (with rVV10 in a layered host), with no spin–orbit coupling. Our own script unfolds their bands onto the host's. None of these functionals has the carriers' dynamical screening, which narrows a real doped crystal's gap, and only the hybrid has part of their exchange. The gap's narrowing by carriers missed our check: for Si in β-Ga₂O₃ and Zn in GaAs, HSE06 gave only about 12% of that inferred from measurements, and the meta-GGAs about 5%. For 11 isovalent dopants in tetrahedral hosts and In₂O₃, HSE06's change of gap, with the lattice free, always had the measured sign, and a median error of 0.02 eV, or 18% (15 to 34% in the meta-GGAs). It missed our check on the differences between one host's dopants. The array's shape matters. For 147 dopants in two shapes of cell, scaled to one concentration, r²SCAN's change of gap differed by a median of 0.012 eV (28% of it), and for one in ten by over 0.04 eV, or more than its own size. The edges are the host's own, at R and at Γ, and each is the mean of any states that the dopant splits, at one k-point of the cell. Its own states, a split-off one or another valley may lie further into the gap."], "members": [{"member": "3.7% of the Ti sites (6.2×10²⁰ cm⁻³)", "r²SCAN": 0.015, "TASK": 0.01, "LAK": 0.014}, {"member": "6.25% of the Ti sites (1.0×10²¹ cm⁻³)", "HSE06": 0.039, "r²SCAN": 0.03, "TASK": 0.021, "LAK": 0.027}, {"member": "12.5% of the Ti sites (2.1×10²¹ cm⁻³)", "HSE06": 0.045, "r²SCAN": 0.032, "TASK": 0.013, "LAK": 0.029}], "agreement": {"margin": 0.01, "all methods": {"on_each_member's_sign": {"agree": 2, "disagree": 0, "too_close_to_tell": 1}, "on_each_pair's_order": {"agree": 1, "disagree": 0, "too_close_to_tell": 2}}, "TASK against r²SCAN": {"on_each_member's_sign": {"agree": 2, "disagree": 0, "too_close_to_tell": 1}, "on_each_pair's_order": {"agree": 1, "disagree": 0, "too_close_to_tell": 2}, "mean_difference": -0.011, "mean_absolute_difference_as_percent_of_the_mean_size": 42.9, "mean_absolute_difference_in_changes_between_members_as_percent_of_their_mean_size": 82.4}, "LAK against r²SCAN": {"on_each_member's_sign": {"agree": 3, "disagree": 0}, "on_each_pair's_order": {"agree": 2, "disagree": 0, "too_close_to_tell": 1}, "mean_difference": -0.00233, "mean_absolute_difference_as_percent_of_the_mean_size": 9.1, "mean_absolute_difference_in_changes_between_members_as_percent_of_their_mean_size": 11.8}, "HSE06 against r²SCAN": {"on_each_member's_sign": {"agree": 2, "disagree": 0}, "on_each_pair's_order": {"agree": 0, "disagree": 0, "too_close_to_tell": 1}, "mean_difference": 0.011, "mean_absolute_difference_as_percent_of_the_mean_size": 35.5, "mean_absolute_difference_in_changes_between_members_as_percent_of_their_mean_size": null}}}, {"quantity": "the change in the gap once the lattice is free, in eV", "methods_and_checks": ["Plane-wave PAW calculations in VASP 6.6.1 (our patched build) of ordered supercells with the undoped lattice, on r²SCAN's structures (with rVV10 in a layered host), with no spin–orbit coupling. Our own script unfolds their bands onto the host's. None of these functionals has the carriers' dynamical screening, which narrows a real doped crystal's gap, and only the hybrid has part of their exchange. The gap's narrowing by carriers missed our check: for Si in β-Ga₂O₃ and Zn in GaAs, HSE06 gave only about 12% of that inferred from measurements, and the meta-GGAs about 5%. For 11 isovalent dopants in tetrahedral hosts and In₂O₃, HSE06's change of gap, with the lattice free, always had the measured sign, and a median error of 0.02 eV, or 18% (15 to 34% in the meta-GGAs). It missed our check on the differences between one host's dopants. The array's shape matters. For 147 dopants in two shapes of cell, scaled to one concentration, r²SCAN's change of gap differed by a median of 0.012 eV (28% of it), and for one in ten by over 0.04 eV, or more than its own size. The edges are the host's own, at R and at Γ, and each is the mean of any states that the dopant splits, at one k-point of the cell. Its own states, a split-off one or another valley may lie further into the gap. To that is added the undoped host's change of gap, in r²SCAN, under the strain that would free the doped cell."], "members": [{"member": "3.7% of the Ti sites (6.2×10²⁰ cm⁻³)", "r²SCAN": 0.022, "TASK": 0.016, "LAK": 0.021}, {"member": "6.25% of the Ti sites (1.0×10²¹ cm⁻³)", "HSE06": 0.051, "r²SCAN": 0.042, "TASK": 0.033, "LAK": 0.039}, {"member": "12.5% of the Ti sites (2.1×10²¹ cm⁻³)", "HSE06": 0.068, "r²SCAN": 0.055, "TASK": 0.035, "LAK": 0.052}], "agreement": {"margin": 0.01, "all methods": {"on_each_member's_sign": {"agree": 3, "disagree": 0}, "on_each_pair's_order": {"agree": 2, "disagree": 0, "too_close_to_tell": 1}}, "TASK against r²SCAN": {"on_each_member's_sign": {"agree": 3, "disagree": 0}, "on_each_pair's_order": {"agree": 2, "disagree": 0, "too_close_to_tell": 1}, "mean_difference": -0.0117, "mean_absolute_difference_as_percent_of_the_mean_size": 29.4, "mean_absolute_difference_in_changes_between_members_as_percent_of_their_mean_size": 42.4}, "LAK against r²SCAN": {"on_each_member's_sign": {"agree": 3, "disagree": 0}, "on_each_pair's_order": {"agree": 3, "disagree": 0}, "mean_difference": -0.00233, "mean_absolute_difference_as_percent_of_the_mean_size": 5.9, "mean_absolute_difference_in_changes_between_members_as_percent_of_their_mean_size": 6.1}, "HSE06 against r²SCAN": {"on_each_member's_sign": {"agree": 2, "disagree": 0}, "on_each_pair's_order": {"agree": 1, "disagree": 0}, "mean_difference": 0.011, "mean_absolute_difference_as_percent_of_the_mean_size": 22.7, "mean_absolute_difference_in_changes_between_members_as_percent_of_their_mean_size": 30.8}}}, {"quantity": "the lattice's mean linear strain over the dopants' density, in Å³", "methods_and_checks": ["r²SCAN in VASP 6.6.1 (our patched build): the stress of an ordered supercell, relaxed at the undoped lattice, over the host's stiffness. Against measured lattices, for 17 dopants in Si, Ge, diamond, GaAs, GaSb and two oxides, the median error in the strain over the dopants' density was 0.25 Å³, or 9%, with every sign right, which passed our check. In those oxides, Nb's in SrTiO₃ was 1% too large, and Sn's in In₂O₃ 37% too small. It has no layered host."], "members": [{"member": "3.7% of the Ti sites (6.2×10²⁰ cm⁻³)", "r²SCAN": -1.64}, {"member": "6.25% of the Ti sites (1.0×10²¹ cm⁻³)", "r²SCAN": -1.66}, {"member": "12.5% of the Ti sites (2.1×10²¹ cm⁻³)", "r²SCAN": -1.58}]}]}